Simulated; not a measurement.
{"formula": "TiNbPd6", "space_group": "P4/mmm", "property": "relaxed structure and formation energy", "method": {"name": "r²SCAN", "program": "dft", "known_error": "On alloys and other crystals with few anions or none in our tests, it missed measured formation enthalpies by 0.05 eV per atom and volumes by 1.5% on average. Its competing phases and elements may have used any of our builds. Put on one zero, their energies agreed within 0.13 meV per atom in nine of ten, but about one magnetic run in fifty ended in another state."}, "notes": ["A learned potential took the relaxation's first steps, and DFT finished it. No distortion of lower symmetry was looked for, except any that an order of spins or orbitals brings, so the crystal may be unstable against one.", "The hull is built from a list of measured and predicted phases of these elements, in the same method. Most of those were relaxed by a learned potential and then loosely by DFT, which in a few left the potential's cell as it was.", "In our tests the cohesive energies of 22 transition metals missed by 0.4 eV per atom on average, and a compound carries its elements' errors in proportion.", "The states at the Fermi level are averaged over about 0.1 eV.", "A label such as Pd1 counts that element's sites, in the structure's order.", "The formation energy is relative to ω-Ti (lower in r²SCAN than its usual form), bcc Nb and fcc Pd (ferromagnetic in r²SCAN, unlike the real metal; the moments lower that metal by about 10 meV per Pd atom).", "Our list of phases has no other structure of this formula, so none was compared.", "r²SCAN can give a metal moments that are too large, or that the real one lacks, and can choose the wrong order."], "structure": {"cell": {"a": 5.549, "c": 3.921}, "sites": [["Ti", "1a", 0, 0, 0], ["Nb", "1c", 0.5, 0.5, 0], ["Pd", "2f", 0, 0.5, 0], ["Pd", "4k", 0.2499, 0.2499, 0.5]], "relaxed_in": "r²SCAN", "before_relaxation": {"source": "a calculated one from the Alexandria database", "space_group": "P4/mmm", "cell": {"a": 5.593, "c": 3.962}, "sites": [["Ti", "1a", 0, 0, 0], ["Nb", "1c", 0.5, 0.5, 0], ["Pd", "2f", 0, 0.5, 0], ["Pd", "4k", 0.2493, 0.2493, 0.5]]}}, "values": {"formation_energy_eV_per_atom": -0.477, "energy_above_hull_meV_per_atom": 73, "cohesive_energy_eV_per_atom": 4.94, "band_gap_eV": 0.0, "states_at_fermi_level_per_eV_per_atom": 0.79, "unenhanced_sommerfeld_coefficient_mJ_per_K2_per_mol_of_atoms": 1.86, "density_g_per_cm3": 10.72, "volume_Å3_per_atom": 15.09, "magnetic_order": "antiferromagnetic", "kind_of_order_is_decided_in_this_method": true, "net_moment_μB_per_formula_unit": 0.0, "dimensions_of_bonding": 3, "is_polar": false, "nearest_neighbours_Å": {"Nb–Pd": 2.77, "Pd–Pd": 2.77, "Ti–Pd": 2.77}, "neighbours": {"Ti": "12 Pd at 2.77 Å [cuboctahedron]", "Nb": "12 Pd at 2.77 Å [cuboctahedron]", "Pd1": "8 Pd at 2.77 Å, 2 Ti at 2.77 Å and 2 Nb at 2.77 Å [cuboctahedron]", "Pd2": "2 Ti at 2.77 Å, 8 Pd (6 at 2.77 and 2 at 2.78 Å) and 2 Nb at 2.77 Å [cuboctahedron]"}, "shortest_distances_of_other_pairs_Å": {"Ti–Ti": 3.92, "Nb–Nb": 3.92, "Ti–Nb": 3.92}, "lowest_mixture_of_other_formulas": [{"formula": "TiPd3", "space_group": "P6_3/mmc", "share_of_atoms": 0.5, "formation_energy_eV_per_atom": -0.658, "structure_is_from": "the Materials Project"}, {"formula": "NbPd3", "space_group": "Pmmn", "share_of_atoms": 0.5, "formation_energy_eV_per_atom": -0.442, "structure_is_from": "the Materials Project"}], "energy_above_that_mixture_meV_per_atom": 73}, "run_times": {"relaxation_and_ground_state": ["The learned potential PET-MAD, first guess at the structure, which DFT may not use (8 atoms): 11 s on 4 vCPUs (AMD EPYC).", "r²SCAN single point, 9 runs: from 15 s (8 atoms, 350 k-points, light settings) to 69 s (16 atoms, 192 k-points, spin-polarised, light settings) on 4 vCPUs (Intel Xeon), summing to 4.3 min.", "r²SCAN single point, 8 runs (spin-polarised): from 16 s (16 atoms, 192 k-points, light settings) to 55 s (32 atoms, 96 k-points, light settings) on 16 vCPUs, summing to 4.6 min.", "r²SCAN relaxation (8 atoms, 300 k-points, spin-polarised, 4 steps): 11 s on 16 vCPUs (AMD EPYC).", "r²SCAN single point with band energies (16 atoms, 392 k-points, bands at 100 k-points, spin-polarised): 25 s on 16 vCPUs (AMD EPYC).", "Together these used 1.7 vCPU-hours."]}}